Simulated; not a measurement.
{"material": "amorphous SiO₂/largely crystalline HfO₂ with an oxide layer of 75% Lu and 25% V", "family": "dipole layers between amorphous silica and largely crystalline hafnia", "design": {"dopant": "Lu", "codopant": "V", "share": 25}, "added_cations_1e14_per_cm2": {"Lu": 5.44, "V": 1.81}, "method": "Learned potentials made this structure. NEP89 quenched the two films, and PET-MAD relaxed them, and then, with every mass set to 25 u, melted the middle of the stack at 5000 K, held it at 3200 K for 4.5 ps, cooled it to 1400 K in 9 ps and then to 100 K, and relaxed it. r²SCAN at 500 eV (PAW, Γ point, dipole correction) then relaxed it for up to 12 steps, towards 0.12 eV/Å. Atoms tagged 0 stayed where the potentials put them, and those tagged 2 moved as one body. The undoped stacks' and crystalline oxides' values were calculated beforehand in the DFT code, with the same PAW files. A threshold shift is the vacuum step of a blank, which is the same stack with a layer of HfO₂, less this stack's.", "check_against_measurements": "This method missed its check: for six elements, differences between mean shifts were 0.32 V off, where 0.25 was allowed and predicting no change gives 0.44. That supports a large change's direction, and not its size. The other quantities are unchecked. No measured shift was compared for Lu. No measured shift was compared for V.", "limits": "There is no silicon channel, gate metal or fixed charge, and the layer was put at the interface by hand. The potentials have no explicit long-range electrostatics. PET-MAD's energies favour large dipoles more than r²SCAN's do, so it probably exaggerates differences between layers. The slab's free faces can set its gap. The melt's height is fixed by an assumed volume for each oxide, which the added thickness mostly repeats.", "note": "This is one small glass. Its step scatters from glass to glass by 0.6 to 1.2 V, depending on the layer, so only the mean of many is a prediction. A state's shares are as the DFT code divides it among the atoms, and another division would give other shares.", "zero_of_the_shifts": "The blank only adds HfO₂ to HfO₂, which should shift nothing, yet its vacuum step lies 0.26 ± 0.05 V from that of the stack with no layer, for an unknown cause. So the zero of these shifts is unsure by about that much, and those from the blank were mostly more negative than the measured ones. This layer's mean shift is negative from the blank and positive from the stack with no layer, so the calculation doesn't show which way it moves a threshold.", "threshold_shift_of_all_cells_V": {"mean": -0.107, "standard_error": 0.081, "cells": 127, "mean_from_the_stack_with_no_layer": 0.166}, "r2SCAN": {"vacuum_step_hafnia_less_silica_eV": -1.985, "slab_gap_eV": 1.313, "highest_filled_state_shares": {"Si": 0.02, "O": 0.93, "Hf": 0.0, "Lu": 0.05, "V": 0.0}, "lowest_empty_state_shares": {"Si": 0.0, "O": 0.26, "Hf": 0.03, "Lu": 0.0, "V": 0.7}, "threshold_shift_V": 0.744, "largest_force_left_eV_per_angstrom": 0.098, "dopants": {"Lu": {"effective_coordination_number": 5.44, "oxygen_bond_angstrom": 2.225, "share_of_its_oxygens_on_Si": 0.75, "share_of_its_oxygens_on_Hf": 0.46}, "V": {"effective_coordination_number": 3.79, "oxygen_bond_angstrom": 1.728, "share_of_its_oxygens_on_Si": 0.11, "share_of_its_oxygens_on_Hf": 0.78}}, "Si_O_Si_bridges": 36, "oxygens_on_one_Si": 24, "O_O_bonds": 0}, "structure_from_the_learned_potentials": {"cell_angstrom": [10.5, 10.5, 29.0], "elements": "Si Si O O O O Si Si O Si Si Si O O Si O O O O O Si Si Si O Si Si O O Si Si O Si O O O O O Si Si O O O O O O O O O O O Si O Si O O O Si O O O Si O O O O O O O O Si Si O O O O O Hf Hf Hf O O O Hf O O O O O Hf O Hf O Hf O O O O Hf O O Hf O Hf Hf Hf O O Hf Hf O Hf O O O O O Hf O O O O O Hf Hf Hf O Hf O Hf O O O O O O Hf O O O O O Hf O Hf O O O O Lu O Lu O Lu O O V O Lu O O Lu O O O Lu V", "tags": "1110111010001000001010101001111100010000111001100100101001011110011001011121111112121222212121211222122211121122221211122121211222111122222211211111111111111111111111", "positions_angstrom": [[6.76, 5.828, 13.764], [8.169, 0.995, 9.136], [1.89, 5.696, 9.433], [2.651, 1.291, 7.138], [5.727, 6.127, 12.428], [4.964, 3.518, 12.406], [5.466, 4.746, 11.507], [8.625, 1.405, 6.029], [5.823, 5.995, 15.099], [2.862, 2.906, 7.069], [1.826, 6.92, 8.422], [10.411, 3.842, 5.979], [3.337, 7.341, 15.485], [6.499, 3.457, 7.302], [7.624, 4.631, 7.346], [4.256, 3.054, 6.147], [7.015, 5.874, 6.522], [8.949, 10.359, 5.606], [10.015, 9.862, 16.04], [7.37, 8.236, 5.48], [10.445, 0.741, 16.781], [3.783, 0.12, 7.176], [2.87, 4.51, 9.817], [3.461, 9.398, 6.145], [0.352, 4.368, 11.66], [7.291, 8.768, 8.687], [8.755, 1.414, 7.672], [1.071, 1.705, 16.157], [9.05, 0.374, 11.931], [8.115, 3.876, 10.108], [0.055, 0.07, 12.496], [5.898, 10.236, 14.398], [2.096, 7.242, 5.276], [6.136, 8.044, 7.797], [7.091, 1.838, 5.543], [5.596, 0.57, 13.102], [9.135, 4.276, 6.892], [0.604, 6.722, 5.763], [6.324, 7.329, 6.333], [3.176, 3.6, 8.527], [10.08, 7.839, 14.371], [7.6, 4.479, 13.658], [7.604, 2.393, 9.712], [7.843, 4.937, 8.91], [9.776, 2.42, 5.397], [7.373, 8.047, 10.096], [1.857, 8.266, 9.349], [1.421, 3.504, 6.562], [3.222, 7.095, 7.598], [9.652, 3.808, 10.664], [3.409, 7.758, 6.12], [8.639, 8.682, 7.728], [2.688, 5.841, 15.459], [4.869, 7.239, 5.611], [4.33, 8.512, 10.737], [10.0, 7.893, 5.498], [8.78, 8.806, 6.079], [2.312, 10.056, 11.178], [7.026, 10.352, 8.935], [6.976, 4.379, 11.126], [1.661, 10.401, 12.643], [4.306, 2.351, 14.628], [1.934, 3.858, 11.027], [5.224, 0.85, 6.951], [3.758, 9.966, 8.637], [2.336, 1.276, 13.206], [4.303, 5.014, 10.406], [0.204, 5.249, 5.142], [0.657, 6.54, 7.38], [3.091, 9.197, 9.977], [5.748, 2.313, 6.43], [9.169, 0.421, 10.285], [0.844, 2.315, 20.143], [8.768, 2.402, 20.127], [7.818, 2.419, 23.852], [6.126, 8.643, 13.965], [2.057, 5.682, 18.649], [1.922, 2.465, 18.29], [5.193, 7.592, 19.7], [2.342, 9.626, 17.132], [9.026, 1.228, 17.424], [2.568, 5.923, 23.846], [10.088, 7.63, 19.604], [10.26, 2.421, 23.795], [0.017, 5.891, 11.998], [7.82, 5.917, 23.847], [2.562, 9.422, 23.85], [10.214, 7.674, 21.838], [8.965, 7.67, 23.425], [8.95, 9.425, 18.998], [6.378, 9.418, 22.325], [7.456, 8.406, 16.214], [8.966, 0.668, 23.427], [8.957, 6.06, 19.503], [7.491, 4.165, 22.036], [7.32, 0.199, 15.122], [3.125, 0.847, 19.181], [3.712, 0.67, 23.425], [4.964, 0.668, 21.84], [7.493, 0.666, 22.039], [8.4, 8.794, 14.356], [4.965, 7.668, 21.838], [3.712, 7.671, 23.422], [3.714, 4.17, 23.427], [7.79, 10.083, 17.303], [4.76, 9.928, 15.545], [3.111, 3.779, 19.25], [1.128, 5.923, 22.319], [5.334, 7.839, 15.858], [6.213, 5.91, 20.221], [6.378, 5.917, 22.324], [7.492, 7.67, 22.037], [4.964, 4.169, 21.842], [10.216, 0.67, 21.839], [6.092, 9.41, 20.237], [10.261, 5.922, 23.792], [9.714, 4.181, 19.697], [6.61, 3.188, 15.781], [3.542, 8.913, 19.478], [2.242, 7.674, 22.031], [2.243, 0.673, 22.034], [0.97, 9.4, 20.105], [6.377, 2.416, 22.325], [4.994, 4.339, 19.68], [1.126, 9.423, 22.32], [6.195, 0.396, 18.015], [5.141, 0.618, 19.65], [10.256, 9.423, 23.795], [1.129, 2.422, 22.322], [2.567, 2.422, 23.851], [0.869, 5.896, 20.254], [3.096, 5.165, 16.899], [5.771, 2.456, 20.1], [0.687, 4.121, 18.226], [5.003, 9.418, 23.793], [8.965, 4.167, 23.423], [5.009, 2.418, 23.799], [5.011, 5.922, 23.798], [7.814, 9.419, 23.858], [2.243, 4.172, 22.036], [0.947, 7.362, 18.099], [4.563, 3.697, 16.052], [10.215, 4.168, 21.837], [9.806, 0.839, 19.819], [8.163, 9.574, 12.478], [1.124, 6.061, 15.282], [3.397, 4.745, 14.521], [0.614, 3.753, 13.148], [6.692, 2.462, 13.494], [8.345, 3.756, 18.126], [9.82, 5.7, 13.983], [5.718, 4.552, 17.748], [6.149, 8.36, 11.684], [5.426, 7.732, 17.773], [8.368, 5.392, 16.105], [2.278, 9.799, 18.836], [7.909, 6.954, 13.585], [1.183, 8.31, 15.61], [3.743, 6.164, 19.596], [0.709, 0.622, 18.287], [3.008, 0.77, 15.288], [3.524, 2.32, 17.027], [1.984, 9.526, 14.02], [8.362, 1.682, 12.542], [2.857, 3.247, 13.053], [7.399, 4.338, 16.909]]}, "structure_after_r2SCAN": {"cell_angstrom": [10.5, 10.5, 29.0], "elements": "Si Si O O O O Si Si O Si Si Si O O Si O O O O O Si Si Si O Si Si O O Si Si O Si O O O O O Si Si O O O O O O O O O O O Si O Si O O O Si O O O Si O O O O O O O O Si Si O O O O O Hf Hf Hf O O O Hf O O O O O Hf O Hf O Hf O O O O Hf O O Hf O Hf Hf Hf O O Hf Hf O Hf O O O O O Hf O O O O O Hf Hf Hf O Hf O Hf O O O O O O Hf O O O O O Hf O Hf O O O O Lu O Lu O Lu O O V O Lu O O Lu O O O Lu V", "tags": "1110111010001000001010101001111100010000111001100100101001011110011001011121111112121222212121211222122211121122221211122121211222111122222211211111111111111111111111", "positions_angstrom": [[6.659, 5.702, 13.726], [8.159, 0.991, 9.125], [1.879, 5.712, 9.45], [2.651, 1.291, 7.138], [5.626, 6.012, 12.418], [4.898, 3.395, 12.319], [5.41, 4.655, 11.47], [8.625, 1.405, 6.029], [5.71, 5.858, 15.054], [2.862, 2.906, 7.069], [1.826, 6.92, 8.422], [10.411, 3.842, 5.979], [3.192, 7.165, 15.401], [6.499, 3.457, 7.302], [7.624, 4.631, 7.346], [4.256, 3.054, 6.147], [7.015, 5.874, 6.522], [8.949, 10.359, 5.606], [9.837, 9.699, 15.912], [7.37, 8.236, 5.48], [10.241, 0.572, 16.671], [3.783, 0.12, 7.176], [2.836, 4.506, 9.797], [3.461, 9.398, 6.145], [0.304, 4.284, 11.591], [7.291, 8.768, 8.687], [8.755, 1.414, 7.672], [0.874, 1.554, 16.085], [8.992, 0.284, 11.908], [8.071, 3.842, 10.077], [-0.021, -0.087, 12.464], [5.759, 10.103, 14.289], [2.096, 7.242, 5.276], [6.136, 8.044, 7.797], [7.091, 1.838, 5.543], [5.517, 0.418, 12.968], [9.135, 4.276, 6.892], [0.604, 6.722, 5.763], [6.324, 7.329, 6.333], [3.176, 3.6, 8.527], [9.971, 7.678, 14.268], [7.487, 4.344, 13.602], [7.543, 2.367, 9.688], [7.843, 4.937, 8.91], [9.776, 2.42, 5.397], [7.371, 8.023, 10.082], [1.808, 8.285, 9.304], [1.421, 3.504, 6.562], [3.222, 7.095, 7.598], [9.613, 3.718, 10.605], [3.409, 7.758, 6.12], [8.639, 8.682, 7.728], [2.553, 5.664, 15.368], [4.869, 7.239, 5.611], [4.273, 8.411, 10.67], [10.0, 7.893, 5.498], [8.78, 8.806, 6.079], [2.288, 9.998, 11.155], [7.026, 10.352, 8.935], [6.924, 4.342, 11.084], [1.581, 10.266, 12.601], [4.194, 2.176, 14.55], [1.883, 3.804, 10.962], [5.224, 0.85, 6.951], [3.758, 9.966, 8.637], [2.198, 1.152, 13.193], [4.262, 4.993, 10.39], [0.204, 5.249, 5.142], [0.657, 6.54, 7.38], [3.064, 9.167, 9.935], [5.748, 2.313, 6.43], [9.149, 0.41, 10.278], [0.568, 2.148, 20.01], [8.511, 2.215, 20.012], [7.528, 2.225, 23.726], [6.019, 8.513, 13.89], [1.813, 5.501, 18.516], [1.699, 2.29, 18.162], [4.96, 7.403, 19.57], [2.172, 9.479, 17.027], [8.827, 1.046, 17.337], [2.278, 5.73, 23.72], [9.841, 7.447, 19.46], [9.97, 2.228, 23.669], [-0.053, 5.796, 11.937], [7.53, 5.724, 23.721], [2.271, 9.229, 23.724], [9.924, 7.481, 21.712], [8.674, 7.477, 23.299], [8.705, 9.238, 18.893], [6.088, 9.225, 22.199], [7.3, 8.262, 16.124], [8.675, 0.474, 23.301], [8.732, 5.869, 19.347], [7.201, 3.972, 21.909], [7.15, 0.083, 15.06], [2.856, 0.667, 19.101], [3.422, 0.476, 23.299], [4.674, 0.475, 21.714], [7.203, 0.473, 21.913], [8.308, 8.665, 14.289], [4.674, 7.474, 21.712], [3.422, 7.478, 23.296], [3.424, 3.977, 23.301], [7.552, 9.938, 17.186], [4.6, 9.785, 15.411], [2.852, 3.608, 19.15], [0.838, 5.73, 22.193], [5.174, 7.702, 15.744], [5.959, 5.719, 20.105], [6.088, 5.724, 22.198], [7.202, 7.476, 21.911], [4.674, 3.976, 21.716], [9.925, 0.476, 21.713], [5.832, 9.227, 20.122], [9.971, 5.729, 23.666], [9.492, 3.98, 19.565], [6.458, 3.045, 15.687], [3.298, 8.732, 19.379], [1.952, 7.48, 21.905], [1.953, 0.48, 21.908], [0.722, 9.212, 19.994], [6.087, 2.222, 22.199], [4.739, 4.153, 19.557], [0.835, 9.23, 22.194], [5.944, 0.22, 17.91], [4.874, 0.43, 19.526], [9.966, 9.23, 23.668], [0.839, 2.228, 22.196], [2.277, 2.229, 23.725], [0.627, 5.714, 20.126], [2.914, 4.97, 16.806], [5.502, 2.259, 19.988], [0.458, 3.94, 18.087], [4.713, 9.225, 23.666], [8.675, 3.974, 23.296], [4.719, 2.225, 23.673], [4.72, 5.729, 23.672], [7.523, 9.226, 23.732], [1.953, 3.978, 21.909], [0.731, 7.208, 17.967], [4.4, 3.516, 15.976], [9.925, 3.974, 21.711], [9.548, 0.656, 19.682], [8.087, 9.488, 12.435], [0.989, 5.88, 15.203], [3.289, 4.59, 14.428], [0.556, 3.643, 13.067], [6.594, 2.316, 13.449], [8.161, 3.551, 17.99], [9.709, 5.54, 13.903], [5.519, 4.371, 17.656], [6.086, 8.29, 11.626], [5.235, 7.605, 17.66], [8.213, 5.256, 16.037], [2.036, 9.612, 18.73], [7.805, 6.824, 13.55], [1.048, 8.138, 15.518], [3.511, 5.989, 19.434], [0.494, 0.416, 18.176], [2.854, 0.62, 15.236], [3.343, 2.14, 16.95], [1.897, 9.373, 13.961], [8.329, 1.587, 12.556], [2.78, 3.101, 12.954], [7.22, 4.206, 16.812]]}, "run_times": ["melt and quench of 2 cells with the learned potential PET-MAD, 64 runs (166 atoms): 2,154 to 5,784 s each on 4 vCPUs (AMD EPYC, Intel Xeon).", "r²SCAN relaxation, 128 runs (166 atoms): 105 to 1,331 s each on 16 vCPUs (AMD EPYC, Intel Xeon).", "HSE06 single point, 4 runs (166 atoms): 448 to 877 s each on 16 vCPUs (AMD EPYC, Intel Xeon)."]}